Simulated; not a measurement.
{"formula": "Ag3CoPd3O8", "space_group": "C2/m", "property": "orbital make-up of the electronic states", "method": {"name": "r²SCAN+U (U = 2.3 eV on Co), with Löwdin's projections of the states", "program": "our DFT code", "known_error": "In our tests on eleven compounds of Cr to Ni, VASP's U, which acts on other orbitals than our DFT code's, gave the d states 1 to 9 points more of the valence edge, in one made the lowest empty state another band's, and moved the d states' centre up by up to 0.4 eV and the anion's p down by up to 0.6 in the five where those were compared, while another choice of orbitals often changes a share by 10 to 60% of itself."}, "notes": ["Our DFT code projects the states on free atoms' orbitals, made orthogonal by Löwdin's method, and our own script averages over energy, so counts and shares are approximate.", "A shell's centre is the mean energy of the middle 80% of its filled states, over all its element's atoms, and its marks are the means around their 10% and 90% points. Its count includes its share of the bonds, so a formally empty shell has one too.", "What a shell has below the lowest energy that is counted, as in the 2s bands of N, O and F, is left out, so its count can be short.", "Energies are from the Fermi level, and states are counted down to −12 eV. A shell may have gaps between its marks, so its centre is a mean and needn't be a level. Weight in a distant band can pull a mark far out, and the centre too.", "The U lowers the filled states of the shell that it acts on and raises the empty ones, so these figures depend on its size.", "Densities of states are of both spins, and are converged to about 5%, except beside narrow peaks and in dips. Those at the Fermi level are averaged over about 0.1 eV, so beside a steep edge they take in its tail.", "The rest of the states lies in shells that aren't named, such as most elements' outer s, or in no orbital, as between the atoms. Most metals' empty p shells aren't projected on, so their neighbours' counts and shares take in part of that weight.", "The remaining notes are on the crystal's structure and ground state.", "r²SCAN+U can choose the wrong magnetic order, or give one to a crystal that really has none."], "caution": "The crystal's structure or ground state is in some doubt; see the notes after the results.", "values": {"filled_shells": {"Ag 4d": {"electrons_per_atom": 9.8, "centre_eV": -3.37, "lower_mark_eV": -5.2, "upper_mark_eV": -2.1}, "Co 3d": {"electrons_per_atom": 7.2, "centre_eV": -3.09, "lower_mark_eV": -6.2, "upper_mark_eV": -1.6}, "Pd 4d": {"electrons_per_atom": 8.2, "centre_eV": -3.99, "lower_mark_eV": -7.2, "upper_mark_eV": -1.7}, "O 2p": {"electrons_per_atom": 4.9, "centre_eV": -4.69, "lower_mark_eV": -7.2, "upper_mark_eV": -1.7}}, "states_at_the_fermi_level_per_eV_per_atom": 0.21, "mean_states_per_eV_per_atom_in_ranges_from_the_fermi_level": {"−1.5 to 0 eV": 0.28, "−0.3 to 0 eV": 0.21, "0 to 0.3 eV": 0.27, "0 to 1.5 eV": 0.42}, "shares_at_the_fermi_level_percent": {"O 2p": 42, "Pd 4d": 40, "Ag 4d": 5, "Co 3d": 1, "the rest": 12}, "states_at_the_fermi_level_per_eV_per_atom_of_its_element": {"Ag 4d": 0.053, "Co 3d": 0.041, "Pd 4d": 0.42, "O 2p": 0.17}}, "structure": {"cell": {"a": 10.578, "b": 6.053, "c": 6.413, "beta": 116.08}, "sites": [["Ag", "2a", 0, 0, 0], ["Ag", "4e", 0.25, 0.25, 0], ["Co", "2c", 0, 0, 0.5], ["Pd", "2d", 0, 0.5, 0.5], ["Pd", "4f", 0.25, 0.25, 0.5], ["O", "4i", 0.1976, 0, 0.7084], ["O", "4i", 0.2878, 0, 0.3236], ["O", "8j", 0.0356, 0.2299, 0.3274]], "relaxed_in": "r²SCAN+U (U = 2.3 eV on Co)", "starting_structure": "a calculated one from the Alexandria database"}, "ground_state": {"method": "r²SCAN+U", "program": "our DFT code", "energy_above_hull_meV_per_atom": 123, "magnetic_order": "ferromagnetic"}, "notes_on_the_results": {"notes": ["Within 1.5 eV of the Fermi level the density of states, per eV and atom and averaged over about 0.1 eV, is highest (0.83) at the lower end of that range. Within 1.5 eV of the Fermi level it is lowest (0.027) at −0.85 eV.", "The remaining notes are on the crystal's structure and ground state.", "The crystal comes out as a metal with its U, which suits insulators: a U favours moments, and an order of charges or orbitals that would open a gap can be missed."]}, "run_times": {"this_property": ["Our DFT code, r²SCAN+U single point with density of states (15 atoms, 384 k-points, 2,352-point k-mesh for the density of states, spin-polarised): 6.1 min on 16 vCPUs (Intel Xeon)."]}}